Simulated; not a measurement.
{"series": "Ru(PF3)4*, on the clean faces of conductors", "what_changes": "the face", "about": "These values are gathered from the members' own records, and the series may have further members that aren't given here. A pair of members is compared in the methods that have both. The methods disagree on it if two put it in opposite orders, each by more than any stated margin, and it's otherwise too close to tell if one is within that margin. Signs are counted likewise. A percentage is null where the mean size is within the margin. Agreement between methods doesn't show that they're right.", "quantities": [{"quantity": "the energy of Ru(solid) + 12 HF(g) + 4 PH3(g) → Ru(PF3)4* + 12 H2(g), in eV", "methods_and_checks": ["Plane-wave PAW DFT. rev-vdW-DF2 made the structures and vibrations, from starts that learned potentials proposed, and r²SCAN+rVV10, optB88-vdW and RPBE are single points on those structures. optB88-vdW is close kin to rev-vdW-DF2, so their agreement shows little, and RPBE has no dispersion, so it binds large fragments too weakly. A star marks what is adsorbed. Each fragment is alone in its cell on a clean face, where a film that grows is crowded and rough. Energies are electronic, with no zero-point energy unless they say so. Against 9 binding energies of H, O and small molecules on Ru, Rh and Ir, derived from measurements, the mean absolute error was 0.33 eV (29% of the mean size) in rev-vdW-DF2, 0.49 (43%) in r²SCAN+rVV10, 0.33 (29%) in optB88-vdW and 0.29 (25%) in RPBE. In rev-vdW-DF2, all of them were too strong. RPBE's error is mostly that of NH₃ and two alkanes, which it binds too weakly or not at all. In rev-vdW-DF2, 7 differences between them of over 0.2 eV (0.61 on average) were 25% off, and 100% had the right sign. So rev-vdW-DF2 missed our pass mark (0.2 eV and 25%, with differences under 50% off and 85% right in sign). Trends between faces are barely tested. No measured case had a halogen, a precursor or a large ligand, or was on Mo or a compound. In all 26 whole reactions that were checked against tabulated enthalpies (of metal halides, carbonyls and RuO₄), all four methods put the way from the gaseous precursor to the film too far uphill, by a mean 1.6 to 1.9 eV a molecule (47% to 57% of the mean size). Their spread doesn't show this error, and how it's shared among the steps is unknown."], "members": [{"member": "CsCl-type RuSi(110)", "rev-vdW-DF2": -8.91, "r²SCAN+rVV10": -10.22, "optB88-vdW": -9.55, "RPBE": -4.75}, {"member": "Ru(0001)", "note": "In DFT 4 of its 5 starts didn't stay whole, and the lowest of those became Ru(PF2)2(PF3)2* + 2 F*, so this minimum may be a high and short-lived one, whose energy is no guide to how strongly the face binds it.", "rev-vdW-DF2": -9.45, "r²SCAN+rVV10": -11.1, "optB88-vdW": -10.09, "RPBE": -5.17}, {"member": "RuAl(100)", "note": "In DFT 2 of its 4 starts didn't stay whole, and the lowest of those became Ru(PF)2F(PF3)2* + 3 F*, so this minimum may be a high and short-lived one, whose energy is no guide to how strongly the face binds it.", "rev-vdW-DF2": -9.58, "r²SCAN+rVV10": -10.35, "optB88-vdW": -10.43, "RPBE": -6.25}, {"member": "RuAl(110)", "note": "In DFT 1 of its 4 starts didn't stay whole, and the lowest of those became Ru(PF2)(PF3)3* + F*, so this minimum may be a high and short-lived one, whose energy is no guide to how strongly the face binds it.", "rev-vdW-DF2": -10.12, "r²SCAN+rVV10": -11.67, "optB88-vdW": -10.71, "RPBE": -6.02}], "agreement": {"margin": 0.05, "all methods but RPBE": {"on_each_member's_sign": {"agree": 4, "disagree": 0}, "on_each_pair's_order": {"agree": 5, "disagree": 1}}, "all methods": {"on_each_member's_sign": {"agree": 4, "disagree": 0}, "on_each_pair's_order": {"agree": 4, "disagree": 2}}, "r²SCAN+rVV10 against rev-vdW-DF2": {"on_each_member's_sign": {"agree": 4, "disagree": 0}, "on_each_pair's_order": {"agree": 5, "disagree": 1}, "mean_difference": -1.32, "mean_absolute_difference_as_percent_of_the_mean_size": 13.9, "mean_absolute_difference_in_changes_between_members_as_percent_of_their_mean_size": 76.6}, "optB88-vdW against rev-vdW-DF2": {"on_each_member's_sign": {"agree": 4, "disagree": 0}, "on_each_pair's_order": {"agree": 6, "disagree": 0}, "mean_difference": -0.68, "mean_absolute_difference_as_percent_of_the_mean_size": 7.1, "mean_absolute_difference_in_changes_between_members_as_percent_of_their_mean_size": 20.7}, "RPBE against rev-vdW-DF2": {"on_each_member's_sign": {"agree": 4, "disagree": 0}, "on_each_pair's_order": {"agree": 5, "disagree": 1}, "mean_difference": 3.97, "mean_absolute_difference_as_percent_of_the_mean_size": 41.7, "mean_absolute_difference_in_changes_between_members_as_percent_of_their_mean_size": 77.4}}}]}